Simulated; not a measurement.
{"formula": "Mn2FeI6", "space_group": "C2/m", "property": "refractive index and optical absorption", "method": {"name": "r²SCAN+U+rVV10 by independent particles, moved to HSE06's gap, without excitons, local fields, phonons or spin–orbit coupling", "program": "dft", "known_error": "We have no test on magnets, and in our tests on 54 other crystals with direct gaps over 1.2 eV, it missed the refractive index measured below the gap by 3% on average."}, "notes": ["In a magnet one shift for all transitions is crude, and those within an ion's own shell, which colour many such crystals, are missing. Local fields would lower the index and the absorption most for light polarised perpendicular to its layers. In our tests on four layered semiconductors, that index less the one within the layers was 0.2 to 0.6 too high, so a large birefringence may be half the real one, and a small one many times too small or of the wrong sign. If p, d or f levels of I form a band edge, spin–orbit coupling mixes them, which can brighten a weak or forbidden transition, though not one that parity forbids, and can shrink the spread between polarisations.", "Spin–orbit coupling, which is left out, narrows the band gap by an estimated 0.16 eV, and may move the onsets by as much.", "The onsets share the error of HSE06's gap. In our tests on 44 magnetic insulators of 3d metals, HSE06 missed the measured gap, mostly an edge of absorption, by 0.7 eV on average, and was usually too wide.", "The remaining notes are on the crystal's structure and ground state.", "In our tests on five chlorides and bromides, the gap in r²SCAN with a U was up to 1.5 eV too narrow.", "With spin–orbit coupling a gap in r²SCAN+U+rVV10 is usually too narrow, so it needn't be nearer the real one than the gap without.", "r²SCAN+U+rVV10 can choose the wrong magnetic order, or give one to a crystal that really has none.", "With a U, an order of the d orbitals can distort a crystal far more than it really does."], "caution": "The crystal's structure or ground state is in some doubt; see the notes after the results.", "structure": {"cell": {"a": 7.095, "b": 12.411, "c": 6.83, "beta": 90.18}, "sites": [["Mn", "4g", 0, 0.3314, 0], ["Fe", "2a", 0, 0, 0], ["I", "4i", 0.327, 0, 0.2406], ["I", "8j", 0.1644, 0.1647, 0.7571]], "relaxed_in": "r²SCAN+U+rVV10 (U = 1.7 eV on Mn and 2.5 eV on Fe)", "starting_structure": "a calculated one from the Alexandria database"}, "values": {"refractive_index_at_long_wavelengths": 2.2, "electronic_permittivity": 4.83, "refractive_index_at_589_nm": 2.3, "refractive_index_at_589_nm_by_polarisation": {"at 10° from c": 2.24, "along b": 2.3, "nearly perpendicular to the bc plane": 2.35}, "birefringence_at_long_wavelengths": 0.085, "birefringence_at_589_nm": 0.113, "abbe_number": 16, "onset_of_direct_absorption_at_1_per_μm_eV": 3.05, "onset_above_band_gap_eV": 0.04, "onset_of_direct_absorption_at_10_per_μm_eV": 4.2, "direct_absorption_at_589_nm_per_μm": 0, "efficiency_of_an_ideal_solar_cell_0.5_μm_thick_by_direct_absorption_percent": 3.9}, "ground_state": {"method": "r²SCAN+U+rVV10", "program": "dft", "energy_above_hull_meV_per_atom": 1, "magnetic_order": "antiferromagnetic"}, "notes_on_the_results": {"notes": ["Every transition is moved up by 0.56 eV, which makes the least direct gap 3.01 eV, as in HSE06. That is also its band gap.", "The transition across r²SCAN+U+rVV10's least direct gap is forbidden or nearly so: its Kane energy 2|p|²/m is under 0.01 eV. The first transition at that point whose mean Kane energy is 1 eV or more lies 2.21 eV higher.", "Some polarisation reaches 1 per μm at 3.03 eV, and at 3.27 eV all of them do, a spread of 0.23 eV. The first polarisation lies along a and the last along b, 89° apart.", "Up to 10 eV, the mean ε₂, smoothed by 0.1 eV, has a peak of 8.3 at 7.0 eV.", "Sunlight (AM1.5G) offers 1.8 mA/cm² above the band gap of 3.01 eV, of which a film 500 nm thick on a mirror, with no reflection at its front, absorbs 1.6. With only the radiative loss of a perfect absorber with that gap, a film's efficiency would be 3.9%.", "The remaining notes are on the crystal's structure and ground state.", "The crystal's structure is within 0.1 Å of space group P-31m.", "The crystal's relaxation began in space group P-31m with 9 atoms in the primitive cell, and didn't keep that symmetry.", "The ground state's band edges weren't searched for again with spin–orbit coupling, so its gap with that may be too wide."]}, "run_times": {"this_property": ["HSE06 single point with band energies (18 atoms, 18 k-points, bands at 10 k-points, spin-polarised): 4.2 min on 32 vCPUs (Intel Xeon).", "r²SCAN+U+rVV10 single point with independent-particle optics (18 atoms, 64 k-points, 32-point k-mesh for the optics, 281 bands, k·p interpolation between the k-points, spin-polarised): 3.7 min on 16 vCPUs (Intel Xeon).", "r²SCAN+U+rVV10 single point with independent-particle optics (18 atoms, 64 k-points, 1 k-point for the optics, 66 empty bands, spin-polarised): 2.5 min on 16 vCPUs (AMD EPYC).", "Together these used 3.9 vCPU-hours."]}}